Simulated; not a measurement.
{"formula": "K4ICl3", "space_group": "Cmmm", "property": "electric field gradients and quadrupole couplings", "method": {"name": "r²SCAN+rVV10", "program": "dft", "known_error": "In our tests on 74 crystals, 83 quadrupole couplings of various elements lay typically 10% from the measured ones, and within 25% four times in five, though small ones can be far off."}, "notes": ["The gradients are for atoms at rest. Vzz is the tensor's principal value of largest size. A coupling is the size of eQVzz/h, for the isotope's tabulated quadrupole moment Q (Stone, IAEA, INDC(NDS)-0833, 2021). A site's number counts its element's sites in the structure's order.", "Spin–orbit coupling is left out, which can move the gradients at and beside I. In our tests it moved some heavy elements' by next to nothing, and Bi's in Bi₂Se₃ by over half.", "The remaining notes are on the crystal's structure and ground state.", "The gap of a halide in r²SCAN+rVV10 is typically 25 to 35% too narrow, by our tests.", "With spin–orbit coupling a gap in r²SCAN+rVV10 is usually too narrow, so it needn't be nearer the real one than the gap without."], "caution": "Some of these results are doubtful; see the notes after them.", "values": {"sites": {"K1": {"Vzz_1e21_V_per_m2": 0.47, "asymmetry": 0.51, "isotope": "39K", "quadrupole_coupling_size_MHz": 0.69, "highest_NQR_line_MHz": 0.36}, "K2": {"Vzz_1e21_V_per_m2": -0.46, "asymmetry": 0.13, "isotope": "39K", "quadrupole_coupling_size_MHz": 0.667, "highest_NQR_line_MHz": 0.334}, "I": {"Vzz_1e21_V_per_m2": -2.7, "asymmetry": 0.93, "isotope": "127I", "quadrupole_coupling_size_MHz": 44.8, "highest_NQR_line_MHz": 12.0}, "Cl1": {"Vzz_1e21_V_per_m2": -0.66, "asymmetry": 0.86, "Vzz_axis": "along a", "isotope": "35Cl", "quadrupole_coupling_size_MHz": 1.31, "highest_NQR_line_MHz": 0.73}, "Cl2": {"Vzz_1e21_V_per_m2": 1.02, "asymmetry": 0.93, "Vzz_axis": "at 42° to its shortest bond (to K)", "isotope": "35Cl", "quadrupole_coupling_size_MHz": 2.01, "highest_NQR_line_MHz": 1.14}}}, "structure": {"cell": {"a": 9.117, "b": 12.893, "c": 4.556}, "sites": [["K", "4g", 0.2294, 0, 0], ["K", "4j", 0, 0.2402, 0.5], ["I", "2c", 0.5, 0, 0.5], ["Cl", "2d", 0, 0, 0.5], ["Cl", "4e", 0.25, 0.25, 0]], "relaxed_in": "r²SCAN+rVV10", "starting_structure": "a calculated one from the Alexandria database"}, "ground_state": {"method": "r²SCAN+rVV10", "program": "dft", "energy_above_hull_meV_per_atom": 26, "magnetic_order": "none"}, "notes_on_the_results": {"notes": ["By Löwdin's projections, Cl1's p orbital along the axis of Vzz holds 1.94 electrons, and the two across it 1.94 each on average; Cl2's p orbital along the axis of Vzz holds 1.93 electrons, and the two across it 1.94 each on average. These counts move charge from anions to cations, so they compare only between sites with like neighbours, and to about 0.03 electron. In our tests an imbalance of under 0.2 electron followed the gradient poorly.", "Where the asymmetry is near 1, Vzz's sign and axis say little."]}, "run_times": {"this_property": ["r²SCAN+rVV10 single point with electric field gradients (8 atoms, 128 k-points): 20 s on 4 vCPUs (Intel Xeon).", "r²SCAN+rVV10 single point (8 atoms, 128 k-points): 23 s on 4 vCPUs (Intel Xeon).", "Together these used 2.9 vCPU-minutes."]}}